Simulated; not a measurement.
{"formula": "V3Ni20B6", "space_group": "Fm-3m", "property": "dilute substitutional solute", "of": {"solute": "Cu"}, "method": {"name": "r²SCAN supercell, relaxed in a fixed cell and corrected for its strain", "program": "dft", "known_error": "In pure non-magnetic metals, plain r²SCAN missed 22 measured heats of solution by 0.13 eV on average and up to 0.5, 32 changes of volume by 0.6 Å³ and up to 3.8, with transition metals' the worst, and 18 bindings with a vacancy by 0.07 eV and up to 0.2, and all three heats at saturation were 0.3 to 0.7 eV too high; no compound was checked; no magnet was checked in this functional."}, "notes": ["One atom of Cu took the place of one of V or Ni or B in a ferromagnetic supercell of 116 atoms that repeats every 10.4 Å, and the atoms were relaxed in the fixed cell. Each of five unlike sites was calculated.", "An element's sites are numbered in the order in which the structure lists them."], "caution": "Some of these results are doubtful; see the notes after them.", "structure": {"cell": {"a": 10.363}, "sites": [["V", "4a", 0, 0, 0], ["V", "8c", 0.25, 0.25, 0.25], ["Ni", "32f", 0.3814, 0.3814, 0.3814], ["Ni", "48h", 0, 0.1701, 0.1701], ["B", "24e", 0.2689, 0, 0]], "relaxed_in": "r²SCAN", "starting_structure": "a calculated one from the Materials Project"}, "values": {"heat_of_solution_from_its_element_eV": null, "heat_of_solution_at_saturation_eV": null, "change_of_volume_Å3_per_solute_atom": null}, "ground_state": {"method": "r²SCAN", "program": "dft", "energy_above_hull_meV_per_atom": 0, "magnetic_order": "ferromagnetic", "kind_of_order_is_decided_in_this_method": false}, "notes_on_the_results": {"notes": ["With the Cu on V2, a check fails. It changes the moments of atoms over 5.1 Å away by up to 0.7 μB, so the supercell has left the crystal's magnetic state. With the Cu on Ni2, a check fails. It changes the moments of atoms over 5.0 Å away by up to 0.6 μB, so the supercell has left the crystal's magnetic state. With the Cu on Ni1, a check fails. It changes the moments of atoms over 5.0 Å away by up to 0.7 μB, so the supercell has left the crystal's magnetic state. So the numbers below are only as calculated, and none counts as a value.", "Its heat of solution on V2 is 0.10 eV, counted from fcc Cu (space group Fm-3m). That is for the growth of the host that favours the solute most, with a chemical potential, counted from the element at 0 K, of −1.04 eV for V, in equilibrium with elemental Ni and solid Ni₃B from the Materials Project. The heat would be 0.11 eV on V1, 0.38 eV on Ni2, 0.63 eV on Ni1 and 2.43 eV on B, in the growth that favours each. So those differences needn't be site preferences. The Cu prefers the site of V2 to that of Ni2 by 0.33 eV where the host is grown poorest in V, the site of V2 to that of Ni2 by 0.25 eV where it is poorest in Ni, and the site of V2 to that of Ni2 by 0.18 eV where it is poorest in B. None of the compounds of Cu that were calculated would form first in that growth, so the heat at saturation is the same. The higher the heat at saturation, the less dissolves.", "With the Cu on V2, relaxing moves the nearest atoms: 4 Ni by 0.05 Å outwards. The Cu stays on the site, and as nearest neighbours has 16 Ni at 2.40 to 2.86 Å. By the cell's stress and the host's bulk modulus, each atom of Cu would swell the crystal by 0.6 Å³, or 7% of a mean atom's volume. The Cu itself has next to no moment. The cell has a net moment of 3.42 μB.", "On V1 the Cu would change the volume by −0.9 Å³, and has 12 Ni at 2.49 Å and 6 B at 2.80 Å.", "With the Cu on B, a check fails. It changes the moments of atoms over 5.2 Å away by up to 0.4 μB, so the supercell has left the crystal's magnetic state. That bears only on a much dearer site's figure.", "No site between the atoms was calculated. Each cell was relaxed again after the Cu had been pushed 0.3 Å off its place, so that no symmetry could hold it. That gained no more than 0.02 eV. A lower form may still have been missed. Zero-point motion and the entropy of vibrations are left out.", "The remaining notes are on the crystal's structure and ground state.", "The magnetic order is undecided, since the lowest states are too close to rank with confidence. DFT often gives a metal weak moments that the real one lacks, so this one's may not be real."]}, "run_times": {"this_property": ["Choice of a supercell, 2 runs: 1 s each on 16 vCPUs.", "r²SCAN single point, 21 runs: from 46 s (29 atoms, 8×8×8 k-mesh, spin-polarised) to 36 min (116 atoms, 128 k-points, spin-polarised) on 16 vCPUs, summing to 3.2 h.", "r²SCAN relaxation in a fixed cell, 18 runs (116 atoms, 3×3×3 k-mesh): from 89 s (spin-polarised, 4 steps) to 69 min (spin-polarised, 5 steps) on 16 vCPUs (Intel Xeon), summing to 4.6 h.", "Together these used 125 vCPU-hours.", "Its runs, timed or not, include those on the perfect crystal, but not any shared ones behind its elements' energies and its competing phases."]}}